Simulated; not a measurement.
{"material": "amorphous SiO₂/largely crystalline HfO₂ with an oxide layer of 75% U and 25% Yb", "family": "dipole layers between amorphous silica and largely crystalline hafnia", "design": {"dopant": "U", "codopant": "Yb", "share": 25}, "added_cations_1e14_per_cm2": {"U": 5.44, "Yb": 1.81}, "method": "Learned potentials made this structure. NEP89 quenched the two films, and PET-MAD relaxed them, and then, with every mass set to 25 u, melted the middle of the stack at 5000 K, held it at 3200 K for 4.5 ps, cooled it to 1400 K in 9 ps and then to 100 K, and relaxed it. r²SCAN in VASP at 420 eV (PAW, Γ point, dipole correction) then relaxed it for up to 12 steps, towards 0.12 eV/Å. Atoms tagged 0 stayed where the potentials put them, and those tagged 2 moved as one body. A threshold shift is the vacuum step of a blank, which is the same stack with a layer of HfO₂, less this stack's. The learned potential is poor for open 4f shells, so it melted Lu in place of Yb, and only the DFT relaxation tells the two apart. There Yb is trivalent, with its 4f electrons held in the core, so their levels are left out of the gap. Our DFT code has no PAW file of Eu, Gd or Yb with 4f in the core, so VASP calculated these cells. The undoped ones are our DFT code's.", "check_against_measurements": "This method missed its check: for six elements, differences between mean shifts were 0.32 V off, where 0.25 was allowed and predicting no change gives 0.44. That supports a large change's direction, and not its size. The other quantities are unchecked. No measured shift was compared for U. No measured shift was compared for Yb.", "limits": "There is no silicon channel, gate metal or fixed charge, and the layer was put at the interface by hand. The potentials have no explicit long-range electrostatics. PET-MAD's energies favour large dipoles more than r²SCAN's do, so it probably exaggerates differences between layers. The slab's free faces can set its gap. The melt's height is fixed by an assumed volume for each oxide, which the added thickness mostly repeats.", "note": "This is one small glass. Its step scatters from glass to glass by 0.6 to 1.2 V, depending on the layer, so only the mean of many is a prediction. A state's shares are of its weight inside VASP's PAW spheres, and another division would give other shares.", "zero_of_the_shifts": "The blank only adds HfO₂ to HfO₂, which should shift nothing, yet its vacuum step lies 0.26 ± 0.05 V from that of the stack with no layer, for an unknown cause. So the zero of these shifts is unsure by about that much, and those from the blank were mostly more negative than the measured ones. This layer's mean shift is negative from the blank and positive from the stack with no layer, so the calculation doesn't show which way it moves a threshold.", "threshold_shift_of_all_cells_V": {"mean": -0.079, "standard_error": 0.065, "cells": 127, "mean_from_the_stack_with_no_layer": 0.186}, "r2SCAN": {"vacuum_step_hafnia_less_silica_eV": -1.317, "slab_gap_eV": 1.665, "highest_filled_state_shares": {"O": 0.94, "Si": 0.0, "Hf": 0.06, "U": 0.0, "Yb": 0.0}, "lowest_empty_state_shares": {"O": 0.02, "Si": 0.0, "Hf": 0.0, "U": 0.97, "Yb": 0.0}, "threshold_shift_V": 0.027, "largest_force_left_eV_per_angstrom": 0.108, "dopants": {"U": {"effective_coordination_number": 4.43, "oxygen_bond_angstrom": 2.008, "share_of_its_oxygens_on_Si": 0.25, "share_of_its_oxygens_on_Hf": 0.57}, "Yb": {"effective_coordination_number": 4.71, "oxygen_bond_angstrom": 2.165, "share_of_its_oxygens_on_Si": 0.4, "share_of_its_oxygens_on_Hf": 0.5}}, "Si_O_Si_bridges": 43, "oxygens_on_one_Si": 10, "O_O_bonds": 0}, "structure_from_the_learned_potentials": {"cell_angstrom": [10.5, 10.5, 30.0], "elements": "O Si O Si O O O Si Si Si Si O O O O O O O Si O O O O O O O O Si Si O O O Si Si Si Si O O O O O Si O Si Si O O Si O O O Si Si Si O O Si O O O O O O O O O O Si Si O O Si O O O Hf Hf O O O O Hf Hf O O Hf O O O Hf Hf O Hf O O O O O O Hf Hf Hf O Hf Hf O O O O O O O O O Hf Hf Hf O O O O Hf Hf O O O Hf O O Hf O Hf Hf O Hf O O O O Hf O O O O O O O O O O O O O O O U O O U U U O U O U O Yb Yb O O O O O", "tags": "00011100100010000111001100100010110000110000111000011111110011111011111012211122112222122111112111222211121111111112222122222211112121212212222211111111111111111111111111111", "positions_angstrom": [[5.39, 8.342, 5.652], [2.246, 3.444, 5.736], [2.34, 6.485, 7.72], [3.914, 7.729, 10.865], [9.034, 5.354, 10.432], [4.583, 7.076, 14.368], [1.194, 2.421, 5.019], [0.856, 8.887, 6.235], [7.84, 4.436, 9.88], [4.861, 2.137, 6.351], [2.404, 6.354, 6.091], [0.125, 1.775, 7.344], [9.622, 9.301, 10.258], [1.341, 10.381, 5.797], [5.27, 7.155, 7.968], [6.27, 3.005, 6.363], [5.158, 4.375, 8.211], [3.139, 0.997, 11.135], [1.552, 1.433, 11.089], [6.048, 2.756, 14.854], [3.773, 2.955, 5.444], [7.704, 4.504, 8.246], [9.13, 9.661, 12.978], [4.354, 7.476, 19.49], [3.962, 6.274, 5.722], [1.108, 8.76, 7.832], [2.589, 7.794, 9.933], [6.443, 4.4, 7.216], [5.823, 9.786, 6.266], [7.312, 9.922, 5.677], [7.539, 0.311, 10.096], [1.628, 7.661, 5.496], [5.132, 3.635, 13.905], [7.169, 1.747, 10.74], [0.986, 2.712, 8.324], [5.941, 8.342, 8.824], [6.418, 5.698, 6.223], [5.719, 9.681, 7.895], [0.795, 8.495, 12.183], [1.876, 2.809, 11.994], [4.353, 1.982, 7.902], [0.433, 1.247, 5.84], [5.031, 0.62, 5.792], [8.786, 10.09, 6.23], [10.195, 9.577, 11.733], [5.142, 8.503, 10.177], [3.667, 8.621, 12.179], [1.553, 7.498, 8.734], [9.752, 8.802, 5.967], [9.444, 0.815, 5.378], [1.853, 4.984, 5.401], [3.48, 2.561, 11.552], [0.057, 5.235, 9.939], [5.933, 5.856, 11.893], [0.428, 0.531, 11.743], [6.683, 5.809, 19.626], [9.538, 9.882, 14.565], [5.811, 2.258, 9.996], [0.121, 3.906, 8.971], [8.699, 10.322, 7.845], [7.533, 8.304, 9.105], [4.424, 6.27, 11.357], [6.145, 8.57, 16.578], [0.283, 6.652, 9.201], [1.31, 1.719, 9.536], [2.088, 3.343, 7.335], [0.975, 5.247, 11.279], [8.366, 9.7, 9.301], [4.743, 3.04, 9.072], [6.546, 5.077, 10.602], [2.781, 0.123, 13.866], [5.295, 6.881, 6.366], [6.068, 4.093, 21.429], [7.67, 0.49, 24.977], [7.342, 9.24, 23.164], [4.958, 5.737, 20.746], [2.064, 4.129, 19.871], [7.412, 6.579, 15.386], [10.11, 0.495, 24.926], [4.813, 9.246, 22.968], [8.764, 0.436, 20.949], [1.278, 9.014, 16.976], [0.979, 3.99, 23.453], [2.419, 3.989, 24.979], [4.86, 7.495, 24.926], [8.815, 5.74, 24.553], [5.919, 4.813, 13.125], [7.67, 3.99, 24.981], [2.092, 2.24, 23.165], [10.498, 5.473, 17.145], [4.895, 9.206, 20.825], [8.466, 9.01, 15.381], [9.652, 1.679, 16.926], [9.248, 1.772, 18.926], [2.42, 0.489, 24.979], [10.342, 7.586, 16.89], [10.026, 3.576, 16.823], [3.66, 1.139, 20.292], [7.342, 2.241, 23.166], [3.564, 5.739, 24.554], [3.565, 9.238, 24.553], [6.229, 3.992, 23.454], [10.244, 5.595, 14.969], [10.134, 2.111, 20.747], [2.1, 0.354, 19.416], [2.092, 9.24, 23.164], [1.954, 6.509, 13.801], [8.552, 9.301, 18.898], [5.853, 7.52, 21.438], [0.854, 3.786, 21.369], [4.699, 6.426, 16.99], [8.774, 3.809, 20.588], [0.792, 0.412, 21.199], [2.434, 7.494, 17.818], [5.123, 2.33, 20.802], [0.978, 0.49, 23.453], [8.816, 2.241, 24.554], [10.11, 3.995, 24.923], [10.064, 2.247, 22.969], [9.273, 0.957, 14.91], [7.67, 7.49, 24.978], [0.98, 7.49, 23.451], [8.815, 9.24, 24.553], [2.419, 7.489, 24.977], [10.064, 9.249, 22.967], [10.063, 5.749, 22.968], [2.14, 7.445, 19.819], [3.078, 10.007, 17.853], [0.738, 7.655, 21.314], [9.946, 9.203, 20.768], [2.092, 5.739, 23.164], [4.443, 8.451, 17.691], [6.229, 7.49, 23.453], [2.928, 9.206, 20.559], [6.229, 0.49, 23.452], [8.592, 7.555, 20.85], [7.342, 5.739, 23.167], [10.111, 7.495, 24.924], [7.749, 0.876, 17.095], [3.565, 2.239, 24.555], [4.814, 2.246, 22.97], [4.86, 3.994, 24.926], [4.86, 0.492, 24.925], [4.813, 5.749, 22.969], [9.856, 3.707, 13.041], [6.726, 7.148, 12.462], [6.07, 9.713, 13.967], [6.043, 0.43, 21.3], [2.91, 8.479, 15.693], [0.768, 9.107, 19.161], [1.28, 2.283, 19.368], [8.891, 5.993, 18.331], [4.07, 3.846, 19.87], [0.535, 9.387, 14.935], [5.689, 9.645, 18.986], [8.467, 5.679, 20.508], [3.849, 4.281, 14.657], [0.992, 5.526, 18.963], [7.469, 0.492, 19.115], [2.322, 8.883, 13.653], [6.602, 7.982, 14.486], [0.644, 0.439, 17.276], [3.378, 6.102, 15.602], [4.515, 2.702, 12.715], [0.57, 4.997, 13.332], [7.128, 1.601, 12.313], [8.216, 7.798, 17.274], [7.106, 1.13, 14.265], [1.96, 5.08, 16.456], [8.21, 2.914, 10.288], [2.899, 5.84, 20.766], [3.637, 3.45, 10.185], [6.443, 2.137, 19.281]]}, "structure_after_r2SCAN": {"cell_angstrom": [10.5, 10.5, 30.0], "elements": "O Si O Si O O O Si Si Si Si O O O O O O O Si O O O O O O O O Si Si O O O Si Si Si Si O O O O O Si O Si Si O O Si O O O Si Si Si O O Si O O O O O O O O O O Si Si O O Si O O O Hf Hf O O O O Hf Hf O O Hf O O O Hf Hf O Hf O O O O O O Hf Hf Hf O Hf Hf O O O O O O O O O Hf Hf Hf O O O O Hf Hf O O O Hf O O Hf O Hf Hf O Hf O O O O Hf O O O O O O O O O O O O O O O U O O U U U O U O U O Yb Yb O O O O O", "tags": "00011100100010000111001100100010110000110000111000011111110011111011111012211122112222122111112111222211121111111112222122222211112121212212222211111111111111111111111111111", "positions_angstrom": [[5.39, 8.342, 5.652], [2.246, 3.444, 5.736], [2.34, 6.485, 7.72], [3.894, 7.744, 10.855], [8.982, 5.362, 10.394], [4.208, 6.924, 14.425], [1.194, 2.421, 5.019], [0.856, 8.887, 6.235], [7.809, 4.407, 9.879], [4.861, 2.137, 6.351], [2.404, 6.354, 6.091], [0.125, 1.775, 7.344], [9.613, 9.268, 10.239], [1.341, 10.381, 5.797], [5.27, 7.155, 7.968], [6.27, 3.005, 6.363], [5.158, 4.375, 8.211], [3.032, 0.934, 11.177], [1.45, 1.396, 11.103], [5.991, 2.686, 14.848], [3.773, 2.955, 5.444], [7.704, 4.504, 8.246], [9.009, 9.563, 12.942], [3.844, 7.178, 19.466], [3.962, 6.274, 5.722], [1.108, 8.76, 7.832], [2.581, 7.844, 9.919], [6.443, 4.4, 7.216], [5.823, 9.786, 6.266], [7.312, 9.922, 5.677], [7.529, 0.283, 10.083], [1.628, 7.661, 5.496], [5.02, 3.552, 13.938], [7.142, 1.71, 10.725], [0.986, 2.712, 8.324], [5.941, 8.342, 8.824], [6.418, 5.698, 6.223], [5.719, 9.681, 7.895], [0.732, 8.485, 12.191], [1.802, 2.775, 12.014], [4.353, 1.982, 7.902], [0.433, 1.247, 5.84], [5.031, 0.62, 5.792], [8.786, 10.09, 6.23], [10.118, 9.556, 11.734], [5.14, 8.508, 10.186], [3.597, 8.533, 12.225], [1.553, 7.498, 8.734], [9.752, 8.802, 5.967], [9.444, 0.815, 5.378], [1.853, 4.984, 5.401], [3.413, 2.49, 11.563], [0.018, 5.221, 9.952], [5.812, 5.779, 11.873], [0.284, 0.54, 11.742], [6.317, 5.465, 19.796], [9.294, 9.645, 14.556], [5.793, 2.236, 9.988], [0.121, 3.906, 8.971], [8.699, 10.322, 7.845], [7.531, 8.283, 9.09], [4.355, 6.239, 11.263], [5.78, 8.334, 16.598], [0.31, 6.636, 9.243], [1.274, 1.72, 9.549], [2.088, 3.343, 7.335], [0.822, 5.186, 11.375], [8.362, 9.679, 9.285], [4.731, 3.036, 9.076], [6.507, 4.998, 10.636], [2.485, -0.144, 13.881], [5.295, 6.881, 6.366], [5.464, 3.715, 21.424], [7.082, 0.135, 24.955], [6.754, 8.885, 23.141], [4.453, 5.388, 20.758], [1.581, 3.784, 19.878], [7.056, 6.367, 15.454], [9.522, 0.14, 24.904], [4.225, 8.892, 22.945], [8.22, 0.1, 20.925], [0.878, 8.709, 16.969], [0.391, 3.635, 23.43], [1.831, 3.634, 24.957], [4.272, 7.14, 24.903], [8.227, 5.385, 24.53], [5.696, 4.766, 13.123], [7.082, 3.635, 24.959], [1.504, 1.885, 23.142], [10.074, 5.166, 17.077], [4.341, 8.876, 20.832], [8.177, 8.744, 15.297], [9.241, 1.377, 17.005], [8.732, 1.505, 18.967], [1.832, 0.134, 24.956], [9.949, 7.263, 16.82], [9.55, 3.282, 16.848], [3.126, 0.775, 20.289], [6.754, 1.887, 23.143], [2.976, 5.385, 24.531], [2.977, 8.884, 24.53], [5.641, 3.637, 23.431], [9.83, 5.248, 14.844], [9.626, 1.816, 20.761], [1.56, 0.006, 19.444], [1.504, 8.885, 23.142], [1.669, 6.341, 13.91], [8.135, 8.953, 18.943], [5.27, 7.18, 21.428], [0.298, 3.497, 21.348], [4.371, 6.142, 17.058], [8.269, 3.515, 20.621], [0.226, 0.053, 21.171], [2.013, 7.113, 17.735], [4.589, 1.966, 20.782], [0.39, 0.135, 23.431], [8.228, 1.886, 24.532], [9.522, 3.641, 24.9], [9.476, 1.892, 22.946], [8.992, 0.7, 14.992], [7.082, 7.135, 24.956], [0.391, 7.136, 23.428], [8.227, 8.885, 24.531], [1.831, 7.134, 24.954], [9.475, 8.894, 22.944], [9.475, 5.394, 22.945], [1.669, 7.102, 19.766], [2.61, 9.656, 17.939], [0.175, 7.236, 21.238], [9.447, 8.836, 20.74], [1.504, 5.384, 23.142], [4.044, 8.204, 17.698], [5.641, 7.135, 23.43], [2.379, 8.842, 20.592], [5.64, 0.135, 23.43], [8.038, 7.263, 20.943], [6.754, 5.384, 23.144], [9.522, 7.14, 24.901], [7.373, 0.505, 17.137], [2.976, 1.884, 24.532], [4.226, 1.891, 22.948], [4.272, 3.639, 24.903], [4.272, 0.137, 24.902], [4.225, 5.394, 22.946], [9.734, 3.399, 12.92], [6.573, 7.068, 12.51], [5.792, 9.58, 14.008], [5.497, 0.09, 21.295], [2.658, 8.291, 15.802], [0.302, 8.705, 19.128], [0.767, 1.947, 19.416], [8.539, 5.754, 18.403], [3.55, 3.482, 19.83], [0.281, 9.127, 14.956], [5.22, 9.319, 19.013], [8.122, 5.4, 20.582], [3.726, 4.128, 14.749], [0.633, 5.13, 18.819], [6.997, 0.157, 19.145], [2.201, 8.566, 13.711], [6.25, 7.796, 14.524], [0.198, 0.106, 17.379], [3.026, 5.847, 15.715], [4.412, 2.588, 12.766], [0.432, 4.671, 13.367], [7.037, 1.528, 12.294], [7.865, 7.53, 17.278], [6.881, 0.973, 14.205], [1.473, 4.742, 16.204], [8.185, 2.888, 10.303], [2.407, 5.504, 20.739], [3.616, 3.393, 10.211], [5.904, 1.767, 19.263]]}, "run_times": ["melt and quench of 2 cells with the learned potential PET-MAD, 64 runs (173 atoms): 2,969 to 5,810 s each on 4 vCPUs (AMD EPYC, Intel Xeon).", "r²SCAN relaxation in VASP, 127 runs (173 atoms): 1,730 to 6,597 s each on 16 vCPUs (AMD EPYC, Intel Xeon).", "HSE06 single point in VASP, 4 runs (173 atoms): 1,782 to 3,195 s each on 16 vCPUs (AMD EPYC, Intel Xeon).", "r²SCAN relaxation in VASP, with no result as it passed its time limit: 24,004 s on 16 vCPUs (Intel Xeon)."]}